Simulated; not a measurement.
{"formula": "YCoB", "space_group": "P4/nmm", "property": "electric field gradients and quadrupole couplings", "method": {"name": "r²SCAN+rVV10", "program": "dft", "known_error": "In our tests on 74 crystals, 83 quadrupole couplings of various elements lay typically 10% from the measured ones, and within 25% four times in five, though small ones can be far off."}, "notes": ["The gradients are for atoms at rest. Vzz is the tensor's principal value of largest size. A coupling is the size of eQVzz/h, for the isotope's tabulated quadrupole moment Q (Stone, IAEA, INDC(NDS)-0833, 2021)."], "caution": "Some of these results are doubtful; see the notes after them.", "structure": {"origin_choice": 2, "cell": {"a": 3.514, "c": 7.585}, "sites": [["Y", "2c", 0.25, 0.25, 0.2992], ["Co", "2a", 0.75, 0.25, 0], ["B", "2c", 0.25, 0.25, 0.8752]], "relaxed_in": "r²SCAN+rVV10", "starting_structure": "a calculated one from the Alexandria database"}, "values": {"sites": {"Y": {"Vzz_1e21_V_per_m2": -8.55, "asymmetry": 0.0}, "Co": {"Vzz_1e21_V_per_m2": 1.59, "asymmetry": 0.0, "isotope": "59Co", "quadrupole_coupling_size_MHz": 16.1, "highest_NQR_line_MHz": 3.45}, "B": {"Vzz_1e21_V_per_m2": 0.72, "asymmetry": 0.0, "Vzz_axis": "along c", "isotope": "11B", "quadrupole_coupling_size_MHz": 0.705, "highest_NQR_line_MHz": 0.353}}}, "ground_state": {"method": "r²SCAN+rVV10", "program": "dft", "energy_above_hull_meV_per_atom": 0, "magnetic_order": "none"}, "notes_on_the_results": {"notes": ["By Löwdin's projections, B's p orbital along the axis of Vzz holds 0.90 electrons, and the two across it 0.94 each on average. These counts move charge from anions to cations, so they compare only between sites with like neighbours, and to about 0.03 electron. In our tests an imbalance of under 0.2 electron followed the gradient poorly.", "At Y and Co, a coarser mesh of k-points may change the gradient by up to a quarter, or by 0.04 × 10²¹ V/m² where it is small."]}, "run_times": {"this_property": ["r²SCAN+rVV10 single point with electric field gradients (6 atoms, 4,332 k-points): 10 s on 16 vCPUs (AMD EPYC).", "r²SCAN+rVV10 single point with electric field gradients (6 atoms, 1,960 k-points): 21 s on 4 vCPUs (AMD EPYC).", "r²SCAN+rVV10 single point (6 atoms, 968 k-points): 17 s on 4 vCPUs (AMD EPYC).", "Together these used 5.2 vCPU-minutes."]}}